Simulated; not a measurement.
{"title": "HF breaking the Si–Ge dimer bond of (*GeH)(*Si)₂Si(OH), with a second HF as the proton's relay, on Si₀.₅Ge₀.₅(100), with OH on each dimer's Si and H on its Ge, on alternate sides of the row, at site 6", "sort": "cleavage of a dimer bond", "process": "chemical etching, by neutral molecules or atoms in a vacuum, with no ions, light or solvent", "equation": "(*GeH)(*Si)₂Si(OH) + HF(g) + HF(g) → (*Si)₂SiF(OH) + *GeH₂ + HF(g)", "notation": "A star marks an atom that is bound to the rest of the solid, a dot a dangling bond, and (g) one molecule or atom in the gas.", "surface": "Si₀.₅Ge₀.₅(100), with OH on each dimer's Si and H on its Ge, on alternate sides of the row.", "molecules": ["HF, hydrogen fluoride"], "series": [{"series": "A molecule breaks one of a surface atom's bonds (the etchant: HF; the surface: Si₀.₅Ge₀.₅(100), with OH on each dimer's Si and H on its Ge, on alternate sides of the row; the site: 6; the bond: to *GeH (a dimer bond); the atom's end groups: (OH); the atom's bonds to the solid: 3)", "what_changes": "the proton's relay", "here": "HF"}, {"series": "A molecule breaks one of a surface atom's bonds (the etchant: HF; the proton's relay: HF; the surface: Si₀.₅Ge₀.₅(100), with OH on each dimer's Si and H on its Ge, on alternate sides of the row; the site: 6; the atom's end groups: (OH); the atom's bonds to the solid: 3; the kind of bond: one to the solid)", "what_changes": "the bond", "here": "to *GeH (a dimer bond)"}, {"series": "A molecule breaks one of a surface atom's bonds (the etchant: HF; the proton's relay: HF; the atom's end groups: (OH); the atom's bonds to the solid: 3; the kind of bond: one to the solid)", "what_changes": "the surface and its site, and where an atom has unlike bonds the one that breaks", "here": "Si₀.₅Ge₀.₅(100), with OH on each dimer's Si and H on its Ge, on alternate sides of the row; site 6; (*GeH)(*Si)₂Si(OH); bond to *GeH (a dimer bond)"}], "method": {"slab": "The slab was cut from the bulk crystal, with 7 atomic layers and an H-capped back. The lowest 2 layers and their H are held. The best arrangements from annealing with the learned potential PET-MAD-S were at most 0.01 eV lower in DFT. For this record DFT relaxed all but the 32 held atoms of the slab's 84 (Ge₂₈Si₂₈H₂₄O₄), in a periodic cell of 11.07 by 11.07 Å at 90° (1.22 nm²) that is 27.5 Å high. The cell's sides and the held atoms' places were set beforehand, with our DFT code, another plane-wave PAW code.", "dft": "Plane-wave PAW DFT in VASP 6.6.1, with a cutoff of 500 eV, a 2×2 mesh of k-points shifted from Γ by 0.5 and 0.5 of a step, Gaussian smearing of 0.01 eV and a dipole correction. Each gas is one molecule in a box, at the same cutoff. The PAW datasets are VASP's F_GW_new, Ge_GW, Ge_d, H_GW, O_GW_new and Si, whose projectors are applied in real space on slabs. Of an element's two, the one with the d shell as valence is for its atoms in the bonds that the search named, those that leave, those bound to N, O or F before the step, and a gas's. Structures were converged on r²SCAN+rVV10's own forces, to 0.03 eV/Å unless a doubt says otherwise, by our optimiser, in which a learned potential only chooses the next point. Each energy is then a single point from a fresh start, with its total moment held at a whole number. Where a closed shell on a slab had orbitals that polarise easily, or a narrow gap, a start with opposed moments was tried too, and a triplet if that won, if the gap was narrow or, in r²SCAN+rVV10, if one atom had filled and empty levels close together. A molecule with a small gap was tried at other total moments. Other methods began from r²SCAN+rVV10's moments, and on a slab kept an open shell's total. The lowest state is given, and that search can miss a lower one. The values in HSE06-D3(BJ), rev-vdW-DF2 and RPBE are such single points on r²SCAN+rVV10's structures, and not those methods' own minima or saddles. RPBE has no dispersion term, so can put a state that dispersion binds, as it does a large adsorbed molecule, far too high. Short launches in RPBE start each run, seed its spins, and print the charges of r²SCAN+rVV10's orbitals, which they then hold still. Their energies and forces, of which VASP can warn, aren't used. HSE06's exact exchange is on VASP's coarser grid (PRECFOCK = Fast), which by an estimate puts about 1% of such cases off by 0.02 to 0.05 eV, or over 10% of a small value.", "search": "Paths were searched with the potential PET-MAD (PET-MAD-S 1.6, learned from r²SCAN without spin), with D3(BJ) added. From 1 choice of reacting atoms it relaxed 189 poses with the bonds half made, tried to climb from 18 of them to saddles, and drove the bonds from 16 other starts, and found 10 paths, repeats included. 4 of the lowest paths were then tried in DFT. The record gives one that runs downhill from the gas if there is one, and otherwise the lowest, preferring those without side reactions. Each saddle has a negative curvature in DFT, and was followed down on both sides. A lower path, or another reaction altogether, may exist. Any barrier between the gas and the path's start wasn't searched for in DFT. Beside those counts, a second search from 33 new starts, with another learned potential, offered DFT no further path. The lowest product was also sought by a second search, from new starts. Adsorbed forms were then sought again, by 236 relaxations on PET-MAD, this time also keeping those in which a proton passes to a base. DFT relaxed none of the new forms. DFT also relaxed an adsorbed form that an earlier search had met on this surface, for this step or another. That gave the adsorbed complex.", "zero_point_terms": "They are harmonic, from the vibrations of 13 atoms at and around the reacting bonds, with all the others held. DFT's are from central differences of 0.03 Å, which soften the turning of an X–H, so that a free H₂'s or HF's reads up to about 200i cm⁻¹. "}, "known_errors": ["Where 17 saddles from the same search were set against experiments, mostly for small molecules on silicon and metals, r²SCAN+rVV10's energy from the gas was off by 0.38 eV on average (70% of their mean size), and too low in 16. Against seven measured activation energies of eliminations from silanes, halodisilanes and germanes in the gas, r²SCAN+rVV10 with zero-point terms was off by 0.18 eV on average (8%), and missed our mark on the changes between like reactions (0.28 eV off, or about 100% of their mean size). On those molecules ωB97M-V (7%) and CCSD(T) (5%) met our marks. The highest step of one atom's removal didn't predict the measured activation energies of eight whole etches of Si and SiO₂, and missed our mark. Three of those, all by halogens or their atoms, had a stage for which no path to a stable product was found, and the other five were off by 0.8 eV on average (about 80%). These checks, and any counts of repeated searches, are from calculations in our DFT code, another code. The quickest 26 of 28 steps that were searched afresh in both codes had the same sort of outcome, though in one a search found only a part of the path. Their r²SCAN+rVV10 barriers and other energies differed by a mean 0.018 eV (under 2%), and by at most 0.05 eV but for two reaction energies (0.13 and 0.28 eV), whose searches probably found different products. The other 2 weren't compared.", "In a random 44 steps with a whole barrier, a harder search from another seed moved that by a mean 0.04 eV (3%), and lowered no highest saddle by over 0.05 eV, but in two it found only a barrier 0.3 or 0.5 eV (5 or 48%) higher. Of eight with a partial or stray path, it lowered one by 1.05 eV (75% of those barriers' mean). Of 11 with no barrier, it gave a saddle in one. ", "Energies are electronic ones, extrapolated to no smearing, with no zero-point, thermal or entropy terms and no spin–orbit coupling. They hold for this slab and coverage, and the slab's size wasn't varied for this case.", "A lower adsorbed form may still lie nearby. "], "doubts": ["The alloy is one random arrangement, with each layer half Ge and every dimer Si–Ge, whereas Ge gathers at a real face.", "Some of these results are doubtful; see the notes after them."], "reacting_bonds": {"mechanism_searched": "The reacting Si atom gains F, and the Ge atom from which it parts gains H. The proton goes by way of a second HF, which takes it and gives up one of its own.", "site_and_mechanism": "by a relay", "bonds_to_form": ["Si55–F85", "F87–H86", "Ge54–H88"], "bonds_to_break": ["F85–H86", "F87–H88", "Si55–Ge54"]}, "outcome": "Two saddles were found on the path.", "values": [{"quantity": "barrier", "definition": "The energy of saddle 1 less that of the adsorbed complex. It's the path's largest rise from a minimum to a later saddle. The path itself starts 0.60 eV above the latter, and no barrier between those two was calculated.", "eV": {"r²SCAN+rVV10": 1.55, "HSE06-D3(BJ)": 1.73, "rev-vdW-DF2": 1.47, "RPBE": 1.42}, "agreement": "The slab's 3 methods with dispersion span 0.26 eV, or 17% of r²SCAN+rVV10's value.", "zero_point_term_to_add_eV": {"r²SCAN+rVV10": -0.15}}, {"quantity": "saddle's energy from the gas", "definition": "The energy of saddle 1 less that of the reactants apart. It's negative where the saddle lies below the gas's level.", "eV": {"r²SCAN+rVV10": 0.09, "HSE06-D3(BJ)": 0.41, "rev-vdW-DF2": 0.09, "RPBE": 0.75}, "agreement": "The slab's 3 methods with dispersion agree on the sign, and span 0.32 eV. RPBE, without dispersion, has the same sign as r²SCAN+rVV10.", "zero_point_term_to_add_eV": {"r²SCAN+rVV10": 0.02}}, {"quantity": "reverse barrier", "definition": "The energy of saddle 1 less that of the path's end. It's the largest such rise on the way back from the path's end.", "eV": {"r²SCAN+rVV10": 2.07, "HSE06-D3(BJ)": 2.13, "rev-vdW-DF2": 1.83, "RPBE": 1.76}, "agreement": "The slab's 3 methods with dispersion span 0.30 eV, or 14% of r²SCAN+rVV10's value.", "zero_point_term_to_add_eV": {"r²SCAN+rVV10": -0.08}}, {"quantity": "adsorption energy", "definition": "The energy of the adsorbed complex less that of the reactants apart. It's negative where the gas binds, before it reacts. Only places near the reacting sites were searched.", "eV": {"r²SCAN+rVV10": -1.46, "HSE06-D3(BJ)": -1.33, "rev-vdW-DF2": -1.38, "RPBE": -0.67}, "agreement": "The slab's 3 methods with dispersion agree on the sign, and span 0.13 eV, or 9% of r²SCAN+rVV10's value. RPBE, without dispersion, has the same sign as r²SCAN+rVV10.", "zero_point_term_to_add_eV": {"r²SCAN+rVV10": 0.16}}, {"quantity": "reaction energy", "definition": "The energy of the products apart less that of the reactants apart. It's negative where the step releases energy. The surface after was relaxed from this path's end, and may not be in its lowest form.", "eV": {"r²SCAN+rVV10": -1.51, "HSE06-D3(BJ)": -1.32, "rev-vdW-DF2": -1.33, "RPBE": -0.87}, "agreement": "The slab's 3 methods with dispersion agree on the sign, and span 0.19 eV, or 13% of r²SCAN+rVV10's value. RPBE, without dispersion, has the same sign as r²SCAN+rVV10.", "zero_point_term_to_add_eV": {"r²SCAN+rVV10": 0.03}}, {"quantity": "reaction energy to the lowest product found", "definition": "The same equation's energy, to the lowest product of a separate search over sites and conformers, which a learned potential proposed and DFT relaxed. No path to that product was calculated. This case's series take this value. Its route or site: by a relay. In it Ge54 is bonded to H88, H81, Si43 and Ge46; Si55 is bonded to F85, O82, Si47 and Si48; F85 is bonded to Si55; H88 is bonded to Ge54.", "eV": {"r²SCAN+rVV10": -1.56, "HSE06-D3(BJ)": -1.37, "rev-vdW-DF2": -1.39, "RPBE": -0.92}, "agreement": "The slab's 3 methods with dispersion agree on the sign, and span 0.19 eV, or 12% of r²SCAN+rVV10's value. RPBE, without dispersion, has the same sign as r²SCAN+rVV10."}, {"quantity": "reaction energy before anything leaves", "definition": "The energy of the path's end less that of the reactants apart.", "eV": {"r²SCAN+rVV10": -1.98, "HSE06-D3(BJ)": -1.72, "rev-vdW-DF2": -1.74, "RPBE": -1.01}, "agreement": "The slab's 3 methods with dispersion agree on the sign, and span 0.26 eV, or 13% of r²SCAN+rVV10's value. RPBE, without dispersion, has the same sign as r²SCAN+rVV10.", "zero_point_term_to_add_eV": {"r²SCAN+rVV10": 0.1}}, {"quantity": "desorption energy of what leaves", "definition": "The energy of the products apart less that of the path's end. It includes the surface's relaxation afterwards, and no barrier to it was searched for.", "eV": {"r²SCAN+rVV10": 0.48, "HSE06-D3(BJ)": 0.41, "rev-vdW-DF2": 0.41, "RPBE": 0.14}, "agreement": "The slab's 3 methods with dispersion agree on the sign, and span 0.07 eV, or 15% of r²SCAN+rVV10's value. RPBE, without dispersion, has the same sign as r²SCAN+rVV10.", "zero_point_term_to_add_eV": {"r²SCAN+rVV10": -0.07}}], "rate_constants": {"about": "log₁₀ of rates in s⁻¹ over one saddle at one site, by harmonic transition-state theory. Each takes its method's energies, and r²SCAN+rVV10's quantum vibrations of the atoms that the zero-point terms cover, with those under 50 cm⁻¹ raised to that. The spread is that of the methods with dispersion. It isn't the whole error, since tunnelling, other paths, anharmonic motion and the other atoms' entropy are left out. None is given where a barrier is too low for the theory, or from a molecule that the method binds by under 3kT. They haven't been checked against measurements, and aren't rates of growth or etching.", "tables": [{"of": "From the adsorbed complex over saddle 1. The molecule can desorb instead, so this doesn't rank gases by how readily they react.", "rates": [{"celsius": 25, "log10_per_second": {"r²SCAN+rVV10": -11.4, "HSE06-D3(BJ)": -14.5, "rev-vdW-DF2": -10.0, "RPBE": -9.2}, "spread_in_decades": 4.5}, {"celsius": 250, "log10_per_second": {"r²SCAN+rVV10": -1.1, "HSE06-D3(BJ)": -2.9, "rev-vdW-DF2": -0.3, "RPBE": 0.2}, "spread_in_decades": 2.6}, {"celsius": 600, "log10_per_second": {"r²SCAN+rVV10": 4.4, "HSE06-D3(BJ)": 3.4, "rev-vdW-DF2": 4.9, "RPBE": 5.2}, "spread_in_decades": 1.5}]}, {"of": "Backwards from the path's end over saddle 1. The molecule can desorb instead, so this doesn't rank gases by how readily they react.", "rates": [{"celsius": 25, "log10_per_second": {"r²SCAN+rVV10": -21.4, "HSE06-D3(BJ)": -22.4, "rev-vdW-DF2": -17.4, "RPBE": null}, "spread_in_decades": 5.0}, {"celsius": 250, "log10_per_second": {"r²SCAN+rVV10": -7.0, "HSE06-D3(BJ)": -7.5, "rev-vdW-DF2": -4.7, "RPBE": null}, "spread_in_decades": 2.8}, {"celsius": 600, "log10_per_second": {"r²SCAN+rVV10": 0.7, "HSE06-D3(BJ)": 0.3, "rev-vdW-DF2": 2.1, "RPBE": null}, "spread_in_decades": 1.8}]}]}, "notes": ["Where two minima follow each other on the path, the saddle between them wasn't located. They can differ in conformation or in bonding."], "states": {"about": "All of these are r²SCAN+rVV10's, unless a key names another method. An atom's number is its place in the cell, and a bonded neighbour is any atom within about 1.3 times the sum of the covalent radii, which at a saddle can be a mere contact. Energies count from the surface before the step, with any arriving gas far away. An imaginary wavenumber is from DFT's curvature along a direction that the optimiser's model gave, so its size is roughly a lower limit. Stiff vibrations are the harmonic ones above 1300 cm⁻¹, of the atoms around the reacting bonds alone. A slab's gap and edges are those of the whole thin slab at its k-points, surface states and underside included, so they aren't the material's own. Those points omit Γ, so they can overstate even the slab's gap, and serve only to compare states. Where a molecule has no bound empty level, its LUMO is a state of its box. The dipole is the whole cell's, and is positive where its positive end is on top. Bader's charges are left out where their basins were doubtful, and on a slab with covalent bonds between like atoms, where their signs can mislead. Hirshfeld's are on another scale, and are usually several times smaller. ", "in_order": [{"state": "the surface before the step", "is": "a minimum", "lengths_Å": {"Si55–Ge54": 2.47}, "stiff_vibrations_per_cm": [2044, 3798], "bonded_neighbours_Å": {"Ge54": "H81 1.54, Si43 2.40, Si55 2.47, Ge46 2.45", "Si55": "O82 1.66, Si47 2.35, Si48 2.36, Ge54 2.47"}, "hirshfeld_charges_e": {"Ge54": 0.04, "Si55": 0.17}, "gap_eV": {"r²SCAN+rVV10": 1.49, "HSE06-D3(BJ)": 1.89}, "band_edges_from_the_vacuum_eV": {"r²SCAN+rVV10": {"highest_filled": -4.72, "lowest_empty": -3.23}, "HSE06-D3(BJ)": {"highest_filled": -4.98, "lowest_empty": -3.09}}, "dipole_e_Å": 0.22}, {"state": "the first arriving gas", "is": "a molecule of HF", "lengths_Å": {"F85–H86": 0.92}, "stiff_vibrations_per_cm": [4055], "bonded_neighbours_Å": {"F85": "H86 0.92", "H86": "F85 0.92"}, "hirshfeld_charges_e": {"F85": -0.22, "H86": 0.22}, "homo_lumo_gap_eV": {"r²SCAN+rVV10": 9.72, "HSE06-D3(BJ)": 10.73}}, {"state": "the second arriving gas", "is": "a molecule of HF", "lengths_Å": {"F87–H88": 0.92}, "stiff_vibrations_per_cm": [4055], "bonded_neighbours_Å": {"F87": "H88 0.92", "H88": "F87 0.92"}, "hirshfeld_charges_e": {"F87": -0.22, "H88": 0.22}, "homo_lumo_gap_eV": {"r²SCAN+rVV10": 9.72, "HSE06-D3(BJ)": 10.73}}, {"state": "the adsorbed complex", "is": "a minimum off the path, the lowest that was found with the gas whole, which may lie at another site", "energy_eV": -1.46, "lengths_Å": {"F87–H86": 4.82, "F85–H86": 0.97, "F87–H88": 0.97, "H88–O82": 1.55, "H86–O76": 1.58}, "stiff_vibrations_per_cm": [2036, 2988, 3125, 3648], "bonded_neighbours_Å": {"O76": "H77 0.96, Si51 1.70", "O82": "H83 0.97, Si55 1.70", "F85": "H86 0.97", "H86": "F85 0.97", "F87": "H88 0.97", "H88": "F87 0.97"}, "hirshfeld_charges_e": {"O76": -0.24, "O82": -0.24, "F85": -0.2, "H86": 0.13, "F87": -0.19, "H88": 0.12}, "gap_eV": {"r²SCAN+rVV10": 1.45, "HSE06-D3(BJ)": 1.86}, "dipole_e_Å": 0.07}, {"state": "the path's start", "is": "a minimum", "energy_eV": -0.87, "lengths_Å": {"Si55–F85": 3.7, "F87–H86": 1.64, "Ge54–H88": 2.55, "F85–H86": 0.94, "F87–H88": 0.97, "Si55–Ge54": 2.48}}, {"state": "saddle 1", "is": "a saddle", "energy_eV": 0.09, "lengths_Å": {"Si55–F85": 3.57, "F87–H86": 1.42, "Ge54–H88": 1.81, "F85–H86": 0.98, "F87–H88": 1.38, "Si55–Ge54": 2.91}, "angles_deg": {"H86–F85–Si55": 61, "Ge54–Si55–F85": 97, "F85–H86–F87": 169, "H88–F87–H86": 115, "F87–H88–Ge54": 128, "Si55–Ge54–H88": 38}, "imaginary_wavenumber_per_cm": 1009, "stiff_vibrations_per_cm": [2090, 2846, 3410], "bonded_neighbours_Å": {"Ge54": "H81 1.53, H88 1.81, Si43 2.40, Si55 2.91, Ge46 2.44", "Si55": "O82 1.62, H88 1.87, Si48 2.36, Si47 2.36, Ge54 2.91", "F85": "H86 0.98", "H86": "F85 0.98", "F87": "none", "H88": "Ge54 1.81, Si55 1.87"}, "hirshfeld_charges_e": {"Ge54": 0.12, "Si55": 0.23, "F85": -0.21, "H86": 0.11, "F87": -0.2, "H88": 0.01}, "gap_eV": {"r²SCAN+rVV10": 1.53, "HSE06-D3(BJ)": 1.94}, "dipole_e_Å": -0.28}, {"state": "intermediate 1", "is": "a minimum", "energy_eV": -0.57, "lengths_Å": {"Si55–F85": 3.4, "F87–H86": 1.2, "Ge54–H88": 1.68, "F85–H86": 1.09, "F87–H88": 2.62, "Si55–Ge54": 3.34}, "other_bonds_since_the_reactants": "Si55–H88 formed"}, {"state": "intermediate 2", "is": "a minimum", "energy_eV": -0.73, "lengths_Å": {"Si55–F85": 3.57, "F87–H86": 1.52, "Ge54–H88": 1.71, "F85–H86": 0.96, "F87–H88": 2.99, "Si55–Ge54": 3.36}, "other_bonds_since_the_reactants": "Si53–F87 and Si55–H88 formed"}, {"state": "saddle 2", "is": "a saddle", "energy_eV": -0.34, "lengths_Å": {"Si55–F85": 2.2, "F87–H86": 1.25, "Ge54–H88": 1.68, "F85–H86": 1.05, "F87–H88": 3.15, "Si55–Ge54": 3.43}, "angles_deg": {"H86–F85–Si55": 119, "Ge54–Si55–F85": 72, "F85–H86–F87": 179, "H88–F87–H86": 48, "F87–H88–Ge54": 76, "Si55–Ge54–H88": 7}, "imaginary_wavenumber_per_cm": 218, "stiff_vibrations_per_cm": [1467, 1994, 2091, 3791], "bonded_neighbours_Å": {"Ge54": "H81 1.53, H88 1.68, Si43 2.37, Ge46 2.44", "Si55": "O82 1.64, H88 1.77, F85 2.20, Si47 2.34, Si48 2.37", "F85": "H86 1.05, Si55 2.20", "H86": "F85 1.05, F87 1.25", "F87": "H86 1.25, Si53 1.96", "H88": "Ge54 1.68, Si55 1.77"}, "hirshfeld_charges_e": {"Ge54": 0.15, "Si55": 0.28, "F85": -0.17, "H86": 0.11, "F87": -0.18, "H88": -0.08}, "gap_eV": {"r²SCAN+rVV10": 1.22, "HSE06-D3(BJ)": 1.65}, "dipole_e_Å": 0.21, "other_bonds_since_the_reactants": "Si53–F87 formed"}, {"state": "the path's end", "is": "a minimum", "energy_eV": -1.98, "lengths_Å": {"Si55–F85": 1.64, "F87–H86": 0.94, "Ge54–H88": 1.53, "F85–H86": 1.67, "F87–H88": 2.78, "Si55–Ge54": 4.29}, "stiff_vibrations_per_cm": [2093, 2133, 3651, 3806], "bonded_neighbours_Å": {"Ge54": "H88 1.53, H81 1.54, Si43 2.39, Ge46 2.44", "Si55": "O82 1.64, F85 1.64, Si48 2.34, Si47 2.34", "F85": "Si55 1.64", "H86": "F87 0.94", "F87": "H86 0.94", "H88": "Ge54 1.53"}, "hirshfeld_charges_e": {"Ge54": 0.1, "Si55": 0.3, "F85": -0.14, "H86": 0.14, "F87": -0.18, "H88": -0.06}, "gap_eV": {"r²SCAN+rVV10": 1.56, "HSE06-D3(BJ)": 1.97}, "dipole_e_Å": 0.04}, {"state": "the surface after the step", "is": "a minimum", "lengths_Å": {"Si55–F85": 1.61, "Ge54–H88": 1.53, "Si55–Ge54": 4.25}, "stiff_vibrations_per_cm": [2035, 2131, 3801], "bonded_neighbours_Å": {"Ge54": "H88 1.53, H81 1.55, Si43 2.39, Ge46 2.44", "Si55": "F85 1.61, O82 1.64, Si47 2.34, Si48 2.35", "F85": "Si55 1.61", "H88": "Ge54 1.53"}, "hirshfeld_charges_e": {"Ge54": 0.1, "Si55": 0.3, "F85": -0.19, "H88": -0.06}, "gap_eV": {"r²SCAN+rVV10": 1.56, "HSE06-D3(BJ)": 1.97}, "band_edges_from_the_vacuum_eV": {"r²SCAN+rVV10": {"highest_filled": -4.77, "lowest_empty": -3.21}, "HSE06-D3(BJ)": {"highest_filled": -5.05, "lowest_empty": -3.08}}, "dipole_e_Å": 0.18}, {"state": "the leaving gas", "is": "a molecule of HF", "lengths_Å": {"F87–H86": 0.92}, "stiff_vibrations_per_cm": [4047], "bonded_neighbours_Å": {"H86": "F87 0.92", "F87": "H86 0.92"}, "hirshfeld_charges_e": {"H86": 0.22, "F87": -0.22}, "homo_lumo_gap_eV": {"r²SCAN+rVV10": 9.72, "HSE06-D3(BJ)": 10.72}}]}, "structures": {"about": "Positions in Å of the reacting groups and the atoms that hold them, with the vacuum along +z. The minima and saddles are r²SCAN+rVV10's. The slab is periodic in its plane, so two bonded atoms may be printed a cell apart.", "the path's start": "Si43 4.11 9.78 13.82; Ge46 1.29 6.95 13.94; Si47 -1.30 9.62 13.95; Si48 1.46 12.37 13.83; Si53 -0.54 6.01 15.17; Ge54 2.25 8.90 15.05; Si55 0.49 10.64 15.11; H81 2.76 8.59 16.52; O82 0.19 11.18 16.63; F85 -0.62 9.14 18.31; H86 0.09 8.52 18.30; F87 1.34 7.50 18.03; H88 1.94 7.91 17.38", "saddle 1": "Si43 4.09 9.80 13.81; Ge46 1.28 6.93 13.93; Si47 -1.33 9.60 13.94; Si48 1.49 12.35 13.81; Si53 -0.55 6.05 15.19; Ge54 2.43 8.70 15.14; Si55 0.36 10.75 15.12; H81 2.97 8.35 16.53; O82 0.03 11.50 16.53; F85 -1.15 9.89 18.25; H86 -0.64 9.20 17.76; F87 0.17 8.43 16.88; H88 0.87 9.15 15.95", "saddle 2": "Si43 4.18 9.80 13.79; Ge46 1.27 6.90 13.99; Si47 -1.39 9.57 13.93; Si48 1.44 12.38 13.80; Si53 -0.50 6.14 15.45; Ge54 2.60 8.61 15.10; Si55 0.09 10.95 15.12; H81 2.92 8.43 16.59; O82 -0.48 12.07 16.17; F85 -0.12 9.72 16.94; H86 -0.01 8.68 16.86; F87 0.15 7.44 16.76; H88 1.48 9.86 15.25", "the path's end": "Si43 4.14 9.74 13.84; Ge46 1.30 6.95 13.97; Si47 -1.37 9.63 13.92; Si48 1.45 12.41 13.82; Si53 -0.55 6.03 15.19; Ge54 3.02 8.14 15.22; Si55 -0.04 11.14 15.12; H81 4.09 7.06 15.46; O82 -0.89 12.26 15.97; F85 0.81 10.29 16.24; H86 0.43 8.96 17.16; F87 0.09 8.24 17.66; H88 2.62 8.64 16.60"}, "notes_on_the_results": {"doubts": ["The path's start lies 0.60 eV above the adsorbed complex. No path up to it was converged, so a higher saddle may lie there."]}, "run_times": ["search for the step's paths with the learned potential PET-MAD and D3(BJ) (88 atoms): 2,312 s on 16 vCPUs (Intel Xeon).", "starts for a second search with the learned potential PET-MAD and D3(BJ) (88 atoms): 246 s on 8 vCPUs (Intel Xeon).", "searches for saddles and their ends with a learned potential, and not DFT (88 atoms): 91 s on one shared H100.", "r²SCAN+rVV10 relaxation in VASP, with the learned potential PET-MAD choosing the steps, 14 runs (84 to 88 atoms): 342 to 2,129 s each on 32 vCPUs (AMD EPYC, Intel Xeon).", "r²SCAN+rVV10 single point in VASP, after a rough start in RPBE, 20 runs (84 to 88 atoms): 275 to 872 s each on 32 vCPUs (AMD EPYC, Intel Xeon).", "r²SCAN+rVV10 relaxation of a molecule in VASP, with the learned potential PET-MAD choosing the steps, 2 runs (2 atoms): 83 to 112 s each on 8 vCPUs (AMD EPYC).", "r²SCAN+rVV10 single point of a molecule in VASP, after a rough start in RPBE, 2 runs (2 atoms): 94 to 117 s each on 8 vCPUs (AMD EPYC).", "r²SCAN+rVV10 search for saddles and their ends in VASP, with the learned potential PET-MAD choosing the steps (88 atoms): 11,834 s on 32 vCPUs (Intel Xeon).", "search for the lowest product with the learned potential PET-MAD and D3(BJ), 2 runs (86 to 88 atoms): 448 to 456 s each on 16 vCPUs (AMD EPYC).", "first guesses at the step's saddles with the learned potential PET-MAD and D3(BJ) (86 atoms): 357 s on 16 vCPUs (AMD EPYC).", "relaxations with a learned potential, and not DFT (86 atoms): 29 s on one shared H100.", "checks of the proposed structures with the learned potential PET-MAD and D3(BJ) (86 atoms): 20 s on 8 vCPUs (AMD EPYC).", "rev-vdW-DF2 single point in VASP, after a rough start in RPBE, 7 runs (84 to 88 atoms): 249 to 564 s each on 16 vCPUs (AMD EPYC, Intel Xeon).", "RPBE single point in VASP, after a rough start in RPBE, 7 runs (84 to 88 atoms): 197 to 380 s each on 16 vCPUs (AMD EPYC, Intel Xeon).", "HSE06-D3(BJ) single point in VASP, after a rough start in RPBE, 7 runs (84 to 88 atoms): 727 to 1,243 s each on 32 vCPUs (AMD EPYC, Intel Xeon).", "rev-vdW-DF2 single point of a molecule in VASP, after a rough start in RPBE, 2 runs (2 atoms): 32 to 34 s each on 8 vCPUs (AMD EPYC).", "RPBE single point of a molecule in VASP, after a rough start in RPBE, 2 runs (2 atoms): 16 to 20 s each on 8 vCPUs (AMD EPYC).", "HSE06-D3(BJ) single point of a molecule in VASP, after a rough start in RPBE, 2 runs (2 atoms): 26 to 30 s each on 8 vCPUs (AMD EPYC).", "r²SCAN+rVV10 force constants by finite differences in VASP, 6 runs (84 to 88 atoms): 3,520 to 13,512 s each on 32 vCPUs (AMD EPYC).", "r²SCAN+rVV10 force constants by finite differences in VASP, 2 runs (2 atoms): 263 to 278 s each on 8 vCPUs (AMD EPYC).", "search for adsorbed complexes with the learned potential PET-MAD and D3(BJ), 2 runs (88 atoms): 408 to 691 s each on 16 vCPUs (AMD EPYC)."]}